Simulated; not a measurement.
{"formula": "Ca5In4Ga", "space_group": "P4/mmm", "property": "plasma frequency and Fermi velocity", "method": {"name": "r²SCAN", "program": "The DFT code and BoltzTraP2 26.3.1", "known_error": "In our tests on 28 metals, its plasma frequencies missed the measured ones by 13% in the median and were mostly too high, most of all in the magnets Fe and FeSn, at 1.7 and 2.6 times the measured."}, "notes": ["BoltzTraP2 interpolated the bands from 513 irreducible k-points. The sums over the Fermi surface are at 300 K, without spin–orbit coupling. The plasma frequency is Drude's, unscreened. All electrons are taken to have one mean free path λ, which isn't calculated. Correlations that make electrons heavier are left out."], "values": {"plasma_frequency_eV": 5.93, "rms_fermi_velocity_1e5_m_per_s": 9.34, "resistivity_times_mean_free_path_1e-16_ohm_m2": 13.4, "lowest_plasma_frequency_eV": 5.76, "highest_plasma_frequency_eV": 6.01, "resistivity_times_mean_free_path_along_best_axis_1e-16_ohm_m2": 12.9, "resistivity_times_mean_free_path_along_worst_axis_1e-16_ohm_m2": 14.8}, "structure": {"cell": {"a": 3.769, "c": 19.363}, "sites": [["Ca", "1a", 0, 0, 0], ["Ca", "2g", 0, 0, 0.2042], ["Ca", "2g", 0, 0, 0.4086], ["In", "2h", 0.5, 0.5, 0.1016], ["In", "2h", 0.5, 0.5, 0.3063], ["Ga", "1d", 0.5, 0.5, 0.5]], "relaxed_in": "r²SCAN", "starting_structure": "a calculated one from the Alexandria database"}, "ground_state": {"method": "r²SCAN", "program": "dft", "energy_above_hull_meV_per_atom": 19, "magnetic_order": "none"}, "notes_on_the_results": {"notes": ["The plasma frequency is 6.01 eV in the ab plane and 5.76 along c, with a root mean square of 5.93. On their own k-mesh, these sums have 0.42 states per eV and atom at the Fermi level.", "The resistivity times λ is 12.9 × 10⁻¹⁶ Ω m² in the ab plane and 14.8 along c, with a harmonic mean of 13.4."]}, "run_times": {"this_property": ["r²SCAN single point with band energies (10 atoms, 162 k-points, bands at 44 k-points): 22 s on 4 vCPUs (AMD EPYC).", "r²SCAN single point with band energies, 6 runs (10 atoms, 162 k-points): from 12 s (bands at 100 k-points) to 24 s (bands at 513 k-points) on 16 vCPUs (AMD EPYC), summing to 1.9 min.", "BoltzTraP2, band interpolation and Boltzmann transport, 4 runs (10 atoms, 10 bands): from 15 s (513 irreducible k-points) to 20 s (210 irreducible k-points) on 4 vCPUs (AMD EPYC), summing to 72 s.", "Together these used 37 vCPU-minutes."]}}